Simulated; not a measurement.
{"title": "F₂ breaking the Si–Si dimer bond of (*O)(*Si)(*SiH)SiH, on Si(100)-(2×1), with one H on each dimer atom", "sort": "cleavage of a dimer bond", "process": "chemical etching, by neutral molecules or atoms in a vacuum, with no ions, light or solvent", "equation": "(*O)(*Si)(*SiH)SiH + F₂(g) → (*O)(*Si)SiHF + *SiHF", "notation": "A star marks an atom that is bound to the rest of the solid, a dot a dangling bond, and (g) one molecule or atom in the gas.", "surface": "Si(100)-(2×1), with one H on each dimer atom. An O atom was put into one of the reacting atom's bonds to the solid.", "molecules": ["F₂, fluorine"], "series": [{"series": "A molecule breaks one of a surface atom's bonds (the proton's relay: none; the surface: Si(100)-(2×1), with one H on each dimer atom; the site: 1; the bond: to *SiH (a dimer bond); the atom's end groups: H; the atom's bonds to the solid: 3; the O atoms in its back bonds: 1)", "what_changes": "the etchant", "here": "F₂"}, {"series": "A molecule breaks one of a surface atom's bonds (the etchant: F₂; the proton's relay: none; the surface: Si(100)-(2×1), with one H on each dimer atom; the site: 1; the atom's end groups: H; the atom's bonds to the solid: 3; the O atoms in its back bonds: 1; the kind of bond: one to the solid)", "what_changes": "the bond", "here": "to *SiH (a dimer bond)"}, {"series": "A molecule breaks one of a surface atom's bonds (the etchant: F₂; the proton's relay: none; the surface: Si(100)-(2×1), with one H on each dimer atom; the site: 1; the bond: to *SiH (a dimer bond); the atom's end groups: H; the atom's bonds to the solid: 3)", "what_changes": "the O atoms in its back bonds", "here": "1"}], "method": {"slab": "The slab was cut from the bulk crystal, with 7 atomic layers and an H-capped back. The lowest 2 layers and their H are held. For this record DFT relaxed all but the 32 held atoms of the slab's 81 (Si₅₆H₂₄O), in a periodic cell of 10.87 by 10.87 Å at 90° (1.18 nm²) that is 27.5 Å high.", "dft": "Plane-wave PAW DFT, with a cutoff of 570 eV (around which the plane waves fade out), a 2×2 mesh of k-points shifted from Γ by 0.5 and 0.5 of a step, Gaussian smearing of 0.01 eV and a dipole correction. Each gas is one molecule in a box, at the same cutoff. Structures were converged on r²SCAN+rVV10's own forces, to 0.03 eV/Å unless a doubt says otherwise, by our optimiser, in which a learned potential only chooses the next point. Each energy is then a single point with a search for lower electronic states, magnetic ones included. The values in HSE06-D3(BJ), rev-vdW-DF2, RPBE and ωB97M-V are such single points on r²SCAN+rVV10's structures, and not those methods' own minima or saddles. RPBE has no dispersion term, so can put a state that dispersion binds, as it does a large adsorbed molecule, far too high.", "search": "Paths were searched with the potential PET-MAD (PET-MAD-S 1.6, learned from r²SCAN without spin), with D3(BJ) added. From 1 choice of reacting atoms it relaxed 80 poses with the bonds half made, tried to climb from 16 of them to saddles, and drove the bonds from 26 other starts, and found 0 paths. The lowest paths, if any, were then tried in DFT. A lower path, or another reaction altogether, may exist. Any barrier between the gas and the path's start wasn't searched for in DFT. Beside those counts, a second search from 40 new starts, with another learned potential, offered DFT no further path. Paths that begin after some other reaction were refused. That was so for 8 of the first search's tries, so another reaction may come first. The lowest product was also sought by a second search, from new starts. Products with no other broken bond were also sought from every side of the bond. The searches for paths gave DFT none of this step. In a further try DFT led the etchant to the bond along 2 open lines, which PET-MAD had helped to choose. On a line, one of the etchant's atoms was held near points 0.2 Å apart while the rest relaxed roughly, and was then let go. Saddles were sought freely from the humps of any line that ended as asked. Of 2 starts, 1 gave the step's new bonds with no other change, and 1 took the etchant to another atom or bond. The path that is given came from that try.", "clusters": "A value “on a cluster” is the slab's in ωB97M-V, plus the named method's less ωB97M-V's on H12F2OSi6, which is cut from each structure around the reacting atoms, with H on its 10 cut bonds. A gas is its own cluster. Those runs are the DFT code's, all-electron and scalar-relativistic, with the functionals in x2c-TZVPPall with added diffuse functions, and with no counterpoise correction. CCSD(T) is on restricted Hartree–Fock orbitals, with a frozen core and frozen natural orbitals, in x2c-TZVPPall, and MP2 adds the step to x2c-QZVPPall with diffuse functions, without extrapolating. Whatever the cluster leaves out, such as most of a molecule's binding by dispersion, stays the hybrid's. As a test of the cut, the change from r²SCAN+rVV10 to ωB97M-V in the reaction energy differs by 0.01 eV between cluster and slab, or 0% of that value. The lowest product has a cluster of its own, around its reacting atoms and any other changed bonds, which is cut from the surface before the step too. No test of that cut is given.", "zero_point_terms": "They are harmonic, from the vibrations of 12 atoms at and around the reacting bonds, with all the others held."}, "known_errors": ["Where 17 saddles from the same search were set against experiments, mostly for small molecules on silicon and metals, r²SCAN+rVV10's energy from the gas was off by 0.38 eV on average (70% of their mean size), and too low in 16. Against seven measured activation energies of eliminations from silanes, halodisilanes and germanes in the gas, r²SCAN+rVV10 with zero-point terms was off by 0.18 eV on average (8%), and missed our mark on the changes between like reactions (0.28 eV off, or about 100% of their mean size). On those molecules ωB97M-V (7%) and CCSD(T) (5%) met our marks. The highest step of one atom's removal didn't predict the measured activation energies of eight whole etches of Si and SiO₂, and missed our mark. Three of those, all by halogens or their atoms, had a stage for which no path to a stable product was found, and the other five were off by 0.8 eV on average (about 80%).", "In a random 44 steps with a whole barrier, a harder search from another seed moved that by a mean 0.04 eV (3%), and lowered no highest saddle by over 0.05 eV, but in two it found only a barrier 0.3 or 0.5 eV (5 or 48%) higher. Of eight with a partial or stray path, it lowered one by 1.05 eV (75% of those barriers' mean). Of 11 with no barrier, it gave a saddle in one. ", "Energies are electronic ones, extrapolated to no smearing, with no zero-point, thermal or entropy terms and no spin–orbit coupling. They hold for this slab and coverage, and the slab's size wasn't varied for this case."], "doubts": ["In this step both of the molecule's halves form new bonds. A step in which one atom is taken and the rest escapes as a radical wasn't searched, and may be easier.", "This is the flat monohydride, whereas a wafer that was last cleaned in HF is rougher and richer in H."], "reacting_bonds": {"mechanism_searched": "The reacting Si atom gains F, and the Si atom from which it parts gains F.", "site_and_mechanism": "directly", "bonds_to_form": ["Si49–F82", "Si52–F83"], "bonds_to_break": ["F82–F83", "Si49–Si52"]}, "outcome": "No barrier was found along this path. DFT followed it to the reacted state. It starts 0.09 eV below the reactants apart, with the gas's nearest atom 2.6 Å from one of the surface's. The etchant was led in along one line, and was let go 2.3 Å from the atom at which it was aimed. From any point to a later one the energy rose by no more than 0.01 eV. A free etchant may well be drawn to another atom first. Only one of the molecule's atoms was led. The molecule's second half reaches its atom only as the structure relaxes, on a stretch where no other spin state was tried. It may well land elsewhere, or escape.", "values": [{"quantity": "barrier from the path's start to its end", "definition": "No saddle was found, in r²SCAN+rVV10. The other methods didn't test that.", "eV": {"r²SCAN+rVV10": 0.0}}, {"quantity": "reaction energy", "definition": "The energy of the path's end less that of the reactants apart. It's negative where the step releases energy. The product is the minimum in which this path ends, and may not be the lowest.", "eV": {"r²SCAN+rVV10": -8.37, "CCSD(T) on a cluster": -8.49, "HSE06-D3(BJ)": -8.19, "rev-vdW-DF2": -7.94, "RPBE": -7.38, "ωB97M-V": -8.49}, "agreement": "The slab's 4 methods with dispersion agree on the sign, and span 0.55 eV, or 7% of r²SCAN+rVV10's value. RPBE, without dispersion, has the same sign as r²SCAN+rVV10.", "zero_point_term_to_add_eV": {"r²SCAN+rVV10": 0.09}}, {"quantity": "reaction energy to the lowest product found", "definition": "The same equation's energy, to the lowest product of a separate search over sites and conformers, which a learned potential proposed and DFT relaxed. No path to that product was calculated. This case's series take this value. Its route or site: directly. In it Si49 is bonded to H73, F82, O81 and Si41; Si52 is bonded to H76, F83, Si43 and Si44; F82 is bonded to Si49; F83 is bonded to Si52.", "eV": {"r²SCAN+rVV10": -8.45, "CCSD(T) on a cluster": -8.57, "HSE06-D3(BJ)": -8.26, "rev-vdW-DF2": -8.03, "RPBE": -7.43, "ωB97M-V": -8.59}, "agreement": "The slab's 4 methods with dispersion agree on the sign, and span 0.56 eV, or 7% of r²SCAN+rVV10's value. RPBE, without dispersion, has the same sign as r²SCAN+rVV10."}], "states": {"about": "All of these are r²SCAN+rVV10's, unless a key names another method. An atom's number is its place in the cell, and a bonded neighbour is any atom within about 1.3 times the sum of the covalent radii, which at a saddle can be a mere contact. Energies count from the surface before the step, with any arriving gas far away. Stiff vibrations are the harmonic ones above 1300 cm⁻¹, of the atoms around the reacting bonds alone. Bader's charges are left out where their basins were doubtful, and on a slab with covalent bonds between like atoms, where their signs can mislead. Löwdin's are on another scale, and are too positive by the electrons that their orbitals miss, as their mean shows. A slab's gap and edges are those of the whole thin slab at its k-points, surface states and underside included, so they aren't the material's own. Those points omit Γ, so they can overstate even the slab's gap, and serve only to compare states. Where a molecule has no bound empty level, its LUMO is a state of its box. The dipole is the whole cell's, and is positive where its positive end is on top.", "in_order": [{"state": "the surface before the step", "is": "a minimum", "lengths_Å": {"Si49–Si52": 2.41}, "stiff_vibrations_per_cm": [2151, 2178], "bonded_neighbours_Å": {"Si49": "H73 1.49, O81 1.64, Si41 2.34, Si52 2.41", "Si52": "H76 1.49, Si44 2.35, Si43 2.37, Si49 2.41"}, "loewdin_charges_e": {"Si49": 0.73, "Si52": 0.1, "mean of all atoms": 0.04}, "gap_eV": {"r²SCAN+rVV10": 1.85, "HSE06-D3(BJ)": 2.28}, "band_edges_from_the_vacuum_eV": {"r²SCAN+rVV10": {"highest_filled": -5.33, "lowest_empty": -3.48}, "HSE06-D3(BJ)": {"highest_filled": -5.58, "lowest_empty": -3.29}}, "dipole_e_Å": 0.01}, {"state": "the arriving gas", "is": "a molecule of F₂", "lengths_Å": {"F82–F83": 1.4}, "bonded_neighbours_Å": {"F82": "F83 1.40", "F83": "F82 1.40"}, "loewdin_charges_e": {"F82": 0.02, "F83": 0.02, "mean of all atoms": 0.02}, "homo_lumo_gap_eV": {"r²SCAN+rVV10": 4.73, "HSE06-D3(BJ)": 7.19}}, {"state": "the path's start", "is": "no minimum, but the outer end of the line along which the etchant was led", "energy_eV": -0.09, "lengths_Å": {"Si49–F82": 4.64, "Si52–F83": 3.54, "F82–F83": 1.43, "Si49–Si52": 2.41}}, {"state": "the path's end", "is": "a minimum", "energy_eV": -8.37, "lengths_Å": {"Si49–F82": 1.59, "Si52–F83": 1.61, "F82–F83": 2.71, "Si49–Si52": 4.35}, "stiff_vibrations_per_cm": [2160, 2204], "bonded_neighbours_Å": {"Si49": "H73 1.48, F82 1.59, O81 1.62, Si41 2.32", "Si52": "H76 1.49, F83 1.61, Si43 2.34, Si44 2.35", "F82": "Si49 1.59", "F83": "Si52 1.61"}, "loewdin_charges_e": {"Si49": 1.3, "Si52": 0.81, "F82": -0.47, "F83": -0.47, "mean of all atoms": 0.04}, "gap_eV": {"r²SCAN+rVV10": 1.83, "HSE06-D3(BJ)": 2.27}, "dipole_e_Å": -0.2}]}, "structures": {"about": "Positions in Å of the reacting groups and the atoms that hold them, with the vacuum along +z. The minima and saddles are r²SCAN+rVV10's. The slab is periodic in its plane, so two bonded atoms may be printed a cell apart.", "the path's start": "Si41 4.23 6.74 13.71; Si43 3.99 1.47 13.76; Si44 6.77 4.15 13.71; Si49 3.58 5.10 15.26; Si52 5.04 3.21 14.98; H73 3.69 5.61 16.66; H76 5.54 2.73 16.31; O81 2.00 4.74 15.00; F82 3.31 3.36 19.55; F83 4.15 3.17 18.41", "the path's end": "Si41 4.20 6.84 13.70; Si43 4.01 1.38 13.73; Si44 6.76 4.13 13.74; Si49 2.85 6.07 15.43; Si52 5.49 2.63 15.04; H73 1.84 7.11 15.75; H76 6.43 1.70 15.73; O81 2.10 4.69 15.02; F82 3.65 5.84 16.78; F83 4.69 3.41 16.20"}, "run_times": ["relaxations with the learned potential PET-MAD and D3(BJ) (81 atoms): 50 s on 8 vCPUs (Intel Xeon).", "r²SCAN+rVV10 relaxation, with the learned potential PET-MAD choosing the steps, 9 runs (81 to 83 atoms): 29 to 164 s each on 16 vCPUs (AMD EPYC, Intel Xeon).", "r²SCAN+rVV10 single point, with a search for lower electronic states, 13 runs (81 to 83 atoms): 47 to 384 s each on 16 vCPUs (AMD EPYC, AMD EPYC 9755, Intel Xeon).", "search for the step's paths with the learned potential PET-MAD and D3(BJ), 2 runs (83 atoms): 540 to 2,451 s each on 16 vCPUs (AMD EPYC).", "starts for a second search with the learned potential PET-MAD and D3(BJ), 2 runs (83 atoms): 200 to 350 s each on 8 vCPUs (AMD EPYC, Intel Xeon).", "searches for saddles and their ends with a learned potential, and not DFT, 2 runs (83 atoms): 132 to 167 s each on one shared H100.", "search for the lowest product with the learned potential PET-MAD and D3(BJ) (83 atoms): 138 s on 16 vCPUs (AMD EPYC).", "r²SCAN+rVV10 relaxation of a molecule in the DFT code, with the learned potential PET-MAD choosing the steps (2 atoms): 16 s on 8 vCPUs (AMD EPYC).", "r²SCAN+rVV10 single point of a molecule in the DFT code, with a search for lower electronic states (2 atoms): 18 s on 8 vCPUs (AMD EPYC).", "rev-vdW-DF2 single point of a molecule in the DFT code, with a search for lower electronic states (2 atoms): 8 s on 8 vCPUs (AMD EPYC).", "RPBE single point of a molecule in the DFT code, with a search for lower electronic states (2 atoms): 5 s on 8 vCPUs (AMD EPYC).", "HSE06-D3(BJ) single point of a molecule in the DFT code, with a search for lower electronic states (2 atoms): 14 s on 8 vCPUs (AMD EPYC).", "ωB97M-V single point of a molecule in the DFT code, with a search for lower electronic states (2 atoms): 33 s on 8 vCPUs (AMD EPYC).", "rev-vdW-DF2 single point, with a search for lower electronic states, 7 runs (81 to 83 atoms): 50 to 150 s each on 16 vCPUs (AMD EPYC, Intel Xeon).", "RPBE single point, with a search for lower electronic states, 7 runs (81 to 83 atoms): 29 to 104 s each on 16 vCPUs (AMD EPYC, AMD EPYC 9755, Intel Xeon).", "HSE06-D3(BJ) single point, with a search for lower electronic states, 7 runs (81 to 83 atoms): 212 to 821 s each on 16 vCPUs (AMD EPYC, Intel Xeon).", "ωB97M-V single point, with a search for lower electronic states, 5 runs (81 to 83 atoms): 971 to 3,490 s each on 16 vCPUs (AMD EPYC, Intel Xeon).", "r²SCAN+rVV10 force constants by finite differences in the DFT code, 6 runs (81 to 83 atoms): 737 to 1,209 s each on 16 vCPUs (AMD EPYC 9755, Intel Xeon 6975P-C).", "r²SCAN+rVV10 force constants by finite differences in the DFT code (2 atoms): 20 s on 8 vCPUs (AMD EPYC).", "r²SCAN+rVV10 search for saddles and their ends in the DFT code, with the learned potential PET-MAD choosing the steps (83 atoms): 338 s on 16 vCPUs (Intel Xeon).", "search for open lines to the bond with the learned potential PET-MAD and D3(BJ) (83 atoms): 518 s on 16 vCPUs (AMD EPYC).", "r²SCAN+rVV10 search for a direct attack in the DFT code, with the learned potential PET-MAD choosing the steps, 2 runs (83 atoms): 152 to 414 s each on 16 vCPUs (AMD EPYC).", "first guesses at the step's saddles with the learned potential PET-MAD and D3(BJ) (83 atoms): 340 s on 16 vCPUs (AMD EPYC).", "relaxations with a learned potential, and not DFT (83 atoms): 33 s on one shared H100.", "checks of the proposed structures with the learned potential PET-MAD and D3(BJ) (83 atoms): 21 s on 8 vCPUs (AMD EPYC).", "search for an intact product with the learned potential PET-MAD and D3(BJ) (83 atoms): 258 s on 16 vCPUs (Intel Xeon).", "single points of a molecule or a capped cluster in HSE06-D3(BJ), ωB97M-V, r²SCAN+rVV10, in a triple-zeta basis, in the DFT code, 4 runs (2 to 21 atoms): 4 to 27 s each on 8 vCPUs (AMD EPYC, Intel Xeon).", "CCSD(T) of a molecule or a capped cluster in a triple-zeta basis, with MP2 in a quadruple-zeta one, in the DFT code, 3 runs (19 to 21 atoms): 66 to 168 s each on 16 vCPUs (AMD EPYC).", "CCSD(T) of a molecule or a capped cluster in a triple-zeta basis, with MP2 in a quadruple-zeta one, in the DFT code (2 atoms): 6 s on 8 vCPUs (AMD EPYC)."]}